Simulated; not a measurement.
{"fragment": "CH3C(CH2)(CH3)N", "formula": "C4H8N", "face": "Mo(111)", "about": "Part of a network of reactions for the thermal atomic layer deposition of Mo on itself. The slab was cut from the crystal at rev-vdW-DF2's lattice (a = 3.149 Å), and is 9.7 Å thick, with its lowest 50% of atoms held. In rev-vdW-DF2 its surface energy is 8% above that of the lowest face that was tried, (110). In rev-vdW-DF2's tests of this slab with Cl, CO and an adatom, a finer k-mesh than the energies' moved an energy of adsorption by up to 0.03 eV (1.5%), a wider cell (where the site was the same) by 0.010 eV (0.6%), and more held layers by 0.06 eV (3.7%), where the percentages are of those energies' mean size.", "method": "Plane-wave PAW DFT. rev-vdW-DF2 made the structures and vibrations, from starts that learned potentials proposed, and r²SCAN+rVV10, optB88-vdW and RPBE are single points on those structures. optB88-vdW is close kin to rev-vdW-DF2, so their agreement shows little, and RPBE has no dispersion, so it binds large fragments too weakly. A star marks what is adsorbed. Each fragment is alone in its cell on a clean face, where a film that grows is crowded and rough. Energies are electronic, with no zero-point energy unless they say so. The slab is Mo84, with its lowest 42 atoms held, in a cell of 1.20 nm² by 27.5 Å, with a dipole correction. Its k-mesh is 2×2 shifted for structures and 3×3 shifted for energies, which are extrapolated from a Gaussian smearing of 0.2 eV. Each energy had a search for lower electronic states. rev-vdW-DF2's also tested for a magnet, and the other methods have spin only where it found one. Free molecules and solids were relaxed in rev-vdW-DF2 too, in cells and meshes of their own, and each method has one cutoff for them and the slab. Atoms count as bonded within 1.22 times the sum of their covalent radii plus 0.1 Å, and hollows of different stacking aren't told apart. Wavenumbers are with the slab held still, so by the reduced mass the stretch of a bond to one of its atoms is too low, by up to about half where that atom is much the lighter.", "search": "The learned potential PET-MAD relaxed 112 starts, which were made by docking it at random sites. It then tried 96 changes to the lowest. Another learned potential relaxed 144 more starts. DFT relaxed 5 of the proposed structures.", "known_errors": ["Against 9 binding energies of H, O and small molecules on Ru, Rh and Ir, derived from measurements, the mean absolute error was 0.33 eV (29% of the mean size) in rev-vdW-DF2, 0.49 (43%) in r²SCAN+rVV10, 0.33 (29%) in optB88-vdW and 0.29 (25%) in RPBE. In rev-vdW-DF2, all of them were too strong. RPBE's error is mostly that of NH₃ and two alkanes, which it binds too weakly or not at all. In rev-vdW-DF2, 7 differences between them of over 0.2 eV (0.61 on average) were 25% off, and 100% had the right sign. So rev-vdW-DF2 missed our pass mark (0.2 eV and 25%, with differences under 50% off and 85% right in sign). Trends between faces are barely tested. No measured case had a halogen, a precursor or a large ligand, or was on Mo or a compound.", "A random 75 early fragments were searched again, about three times as hard and from another seed. In rev-vdW-DF2 that found a state over 0.1 eV lower (3% of a mean formation energy) in 6 of them, by at most 0.8 eV. The larger ones among them had had about 50 to 65 starts on PET-MAD, where later ones have 112."], "first_starts_that_became_something_else_on_PET-MAD": {"cyclo[C(CH3)2CH2N]*": 29, "CH3C(CH3)NCH2*": 6}, "formation_energy_eV": {"reaction": "4 CH4(g) + NH3(g) → CH3C(CH2)(CH3)N* + 5.5 H2(g)", "rev-vdW-DF2": 1.78, "r²SCAN+rVV10": 2.01, "optB88-vdW": 1.8, "RPBE": 3.91, "range": "2.13 eV, 90% of their mean size (0.23 eV without RPBE)", "signs": "agree"}, "in_rev-vdW-DF2": {"bonded": "C to 2 Mo; C to 1 Mo; N to 4 Mo", "bonds_to_the_slab_Å": {"C1–Mo(s)": [2.25, 2.49], "C4–Mo(s)": [2.63], "N13–Mo(s)": [2.11, 2.16, 2.21, 2.3]}, "own_bonds_Å": {"C1–C4": 1.55, "C4–C5": 1.54, "C4–C9": 1.53, "C4–N13": 1.52}, "bader_charge_e": -1.43, "bader_charges_e": {"C1": -0.41, "C4": 0.3, "C5": 0.01, "C9": 0.01, "N13": -1.23}, "work_function_eV": {"clean": 4.27, "with_it": 3.78}, "d_band_centre_of_the_bonded_atoms_when_clean_eV": -0.18, "largest_move_of_a_slab_atom_Å": 0.15, "wavenumbers_cm-1": "75 127 151 215 219 246 274 333 362 411 428 483 523 575 755 797 885 913 940 985 993 1099 1153 1180 1330 1333 1361 1385 1410 1414 1432 2613 2830 2859 2923 2961 2964 2992 3011", "poses_and_their_eV_above_it_on_the_structures_mesh": [["C to 2 Mo; C to 1 Mo; N to 4 Mo", 0.0], ["C to 2 Mo; N to 4 Mo", 0.07], ["C to 1 Mo; N to 4 Mo", 0.17], ["C to 1 Mo; N to 2 Mo", 0.34], ["C to 3 Mo; N to 2 Mo", 0.41]], "structure_Å": "C1 0.00 0.00 1.59; H2 -0.52 0.55 2.39; H3 -0.53 -1.00 1.54; C4 1.51 -0.22 1.88; C5 2.04 0.94 2.74; H6 1.59 0.93 3.74; H7 3.14 0.88 2.83; H8 1.82 1.93 2.28; C9 1.79 -1.54 2.60; H10 2.88 -1.67 2.78; H11 1.27 -1.57 3.57; H12 1.46 -2.40 1.99; N13 2.21 -0.19 0.53; Mo(s) -1.04 -0.44 -0.62; Mo(s) 0.69 1.45 0.02; Mo(s) 1.53 -0.97 -1.35; Mo(s) 3.32 1.14 -0.68; Mo(s) 3.99 -1.39 0.00"}, "run_times": ["a search for a fragment's poses with the learned potential PET-MAD (97 atoms): 558 s on 16 vCPUs (AMD EPYC).", "relaxations with a learned potential, and not DFT (97 atoms): 30 s on one shared H100.", "rev-vdW-DF2 relaxation of a slab, 6 runs (84 to 97 atoms): 71 to 921 s each on 16 vCPUs (AMD EPYC, Intel Xeon).", "rev-vdW-DF2 single point on a slab, with a search for lower electronic states, 4 runs (84 to 97 atoms): 73 to 709 s each on 16 vCPUs (AMD EPYC, Intel Xeon).", "r²SCAN+rVV10 single point on a slab, with a search for lower electronic states, 2 runs (84 to 97 atoms): 220 to 331 s each on 16 vCPUs (AMD EPYC).", "optB88-vdW single point on a slab, with a search for lower electronic states, 2 runs (84 to 97 atoms): 70 to 207 s each on 16 vCPUs (AMD EPYC, Intel Xeon).", "RPBE single point on a slab, with a search for lower electronic states, 2 runs (84 to 97 atoms): 80 to 90 s each on 16 vCPUs (AMD EPYC).", "rev-vdW-DF2 force constants of an adsorbate by finite differences in the DFT code, 3 runs (97 atoms): 568 to 847 s each on 16 vCPUs (AMD EPYC)."]}